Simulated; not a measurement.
{"formula": "AuPI3", "space_group": "P-1", "property": "electric field gradients and quadrupole couplings", "method": {"name": "r²SCAN+rVV10", "program": "dft", "known_error": "These runs use's own PAW data, which differ from the ground state's."}, "notes": ["The gradients are for atoms at rest. Vzz is the tensor's principal value of largest size. A coupling is the size of eQVzz/h, for the isotope's tabulated quadrupole moment Q (Stone, IAEA, INDC(NDS)-0833, 2021). A site's number counts its element's sites in the structure's order.", "Spin–orbit coupling is left out, which can move the gradients at and beside Au and I. In our tests it moved some heavy elements' by next to nothing, and Bi's in Bi₂Se₃ by over half.", "The remaining notes are on the crystal's structure and ground state.", "With spin–orbit coupling a gap in r²SCAN+rVV10 is usually too narrow, so it needn't be nearer the real one than the gap without."], "caution": "The crystal's structure or ground state is in some doubt; see the notes after the results.", "structure": {"cell": {"a": 4.157, "b": 9.291, "c": 9.294, "alpha": 72.5, "beta": 79.69, "gamma": 80.3}, "sites": [["Au", "2i", 0.0371, 0.2893, 0.1038], ["P", "2i", 0.3281, 0.4831, 0.9326], ["I", "2i", -0.0004, 0.7797, 0.5107], ["I", "2i", 0.3715, 0.6328, 0.2946], ["I", "2i", 0.4179, 0.914, 0.8257]], "relaxed_in": "r²SCAN+rVV10", "starting_structure": "a calculated one from the Alexandria database"}, "values": {"sites": {"Au": {"Vzz_1e21_V_per_m2": 19.4, "asymmetry": 0.44, "Vzz_axis": "at 68° to its shortest bond (to P)", "isotope": "197Au", "quadrupole_coupling_size_MHz": 256, "highest_NQR_line_MHz": 132}, "P": {"Vzz_1e21_V_per_m2": 3.71, "asymmetry": 0.65}, "I1": {"Vzz_1e21_V_per_m2": 91.3, "asymmetry": 0.21, "isotope": "127I", "quadrupole_coupling_size_MHz": 1518, "highest_NQR_line_MHz": 452}, "I2": {"Vzz_1e21_V_per_m2": 132, "asymmetry": 0.02, "isotope": "127I", "quadrupole_coupling_size_MHz": 2203, "highest_NQR_line_MHz": 661}, "I3": {"Vzz_1e21_V_per_m2": -55.7, "asymmetry": 0.53, "isotope": "127I", "quadrupole_coupling_size_MHz": 926, "highest_NQR_line_MHz": 265}}}, "ground_state": {"method": "r²SCAN+rVV10", "program": "dft", "energy_above_hull_meV_per_atom": 42, "magnetic_order": "none"}, "notes_on_the_results": {"notes": ["By Löwdin's projections in the DFT code, Au's d orbitals hold 9.52 electrons, and dxy + dx²−y² − (dxz + dyz)/2 − dz² is −0.25, with z along the axis of Vzz. These counts move charge from anions to cations, so they compare only between sites with like neighbours, and to about 0.03 electron. A positive imbalance makes Vzz more positive, but uneven p orbitals, which aren't counted, often outweigh it.", "The gradient at Au is less sure than the known error says. Those of linear gold(I) were 11 to 38% too small, and those of square-planar gold(III) up to 1.9 mm/s off, most of all where the measured one is near zero.", "The remaining notes are on the crystal's structure and ground state.", "The crystal's relaxation moved far from the starting structure.", "In our tests on compounds of Rh, Ir, Pd, Pt or Au with oxygen or a halogen, so narrow a gap in r²SCAN+rVV10 was typically 45 to 65% narrower than HSE06's, which may itself be too wide."]}, "run_times": {"this_property": ["r²SCAN+rVV10 single point with electric field gradients (10 atoms, 112 k-points): 60 s on 4 vCPUs (Intel Xeon).", "r²SCAN+rVV10 single point (10 atoms, 112 k-points): 22 s on 16 vCPUs (Intel Xeon).", "Together these used 9.9 vCPU-minutes."]}}